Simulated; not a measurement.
{"formula": "V2MoPd", "space_group": "P4/nmm", "property": "relaxed structure and formation energy", "method": {"name": "r²SCAN", "program": "dft", "known_error": "On alloys and other crystals with few anions or none in our tests, it missed measured formation enthalpies by 0.05 eV per atom and volumes by 1.5% on average. Its competing phases and elements may have used any of our builds. Put on one zero, their energies agreed within 0.13 meV per atom in nine of ten, but about one magnetic run in fifty ended in another state."}, "notes": ["A learned potential took the relaxation's first steps, and DFT finished it. No distortion of lower symmetry was looked for, except any that an order of spins or orbitals brings, so the crystal may be unstable against one.", "The hull is built from a list of measured and predicted phases of these elements, in the same method. Most of those were relaxed by a learned potential and then loosely by DFT, which in a few left the potential's cell as it was.", "In our tests the cohesive energies of 22 transition metals missed by 0.4 eV per atom on average, and a compound carries its elements' errors in proportion.", "The states at the Fermi level are averaged over about 0.1 eV.", "A label such as V1 counts that element's sites, in the structure's order.", "The formation energy is relative to bcc V, bcc Mo and fcc Pd (ferromagnetic in r²SCAN, unlike the real metal; the moments lower that metal by about 10 meV per Pd atom).", "Our list of phases has no other structure of this formula, so none was compared."], "structure": {"origin_choice": 2, "cell": {"a": 3.057, "c": 12.201}, "sites": [["V", "2c", 0.25, 0.25, 0.064], ["V", "2c", 0.25, 0.25, 0.307], ["Mo", "2c", 0.25, 0.25, 0.8146], ["Pd", "2c", 0.25, 0.25, 0.5752]], "relaxed_in": "r²SCAN", "before_relaxation": {"source": "a calculated one from the Alexandria database", "space_group": "P4/nmm", "origin_choice": 2, "cell": {"a": 3.077, "c": 12.3}, "sites": [["V", "2c", 0.25, 0.25, 0.0634], ["V", "2c", 0.25, 0.25, 0.306], ["Mo", "2c", 0.25, 0.25, 0.8153], ["Pd", "2c", 0.25, 0.25, 0.5755]]}}, "values": {"formation_energy_eV_per_atom": -0.177, "energy_above_hull_meV_per_atom": 18, "cohesive_energy_eV_per_atom": 4.95, "band_gap_eV": 0.0, "states_at_fermi_level_per_eV_per_atom": 0.7, "unenhanced_sommerfeld_coefficient_mJ_per_K2_per_mol_of_atoms": 1.66, "density_g_per_cm3": 8.86, "volume_Å3_per_atom": 14.26, "magnetic_order": "none", "dimensions_of_bonding": 3, "is_polar": false, "nearest_neighbours_Å": {"V–Pd": 2.6, "V–Mo": 2.62}, "neighbours": {"V1": "5 Mo (4 at 2.62 and 1 at 3.04 Å) and 9 V (4 at 2.67, 1 at 2.97 and 4 at 3.06 Å)", "V2": "4 Pd at 2.60 Å, 4 Mo at 2.62 Å and 5 V (1 at 2.97 and 4 at 3.06 Å)", "Mo": "9 V (8 at 2.62 and 1 at 3.04 Å), 1 Pd at 2.92 Å and 4 Mo at 3.06 Å", "Pd": "4 V at 2.60 Å, 8 Pd (4 at 2.84 and 4 at 3.06 Å) and 1 Mo at 2.92 Å"}, "lowest_mixture_of_other_formulas": [{"formula": "V4Mo5", "space_group": "C2/m", "share_of_atoms": 0.45, "formation_energy_eV_per_atom": -0.135, "structure_is_from": "OQMD"}, {"formula": "V3Pd2", "space_group": "I4/mmm", "share_of_atoms": 0.438, "formation_energy_eV_per_atom": -0.228, "structure_is_from": "OQMD"}, {"formula": "VPd2", "space_group": "Immm", "share_of_atoms": 0.113, "formation_energy_eV_per_atom": -0.314, "structure_is_from": "the Materials Project"}], "energy_above_that_mixture_meV_per_atom": 18}, "notes_on_the_results": {"notes": ["No lower state came from starting with parallel or opposed spins."]}, "run_times": {"relaxation_and_ground_state": ["The learned potential PET-OMat, first guess at the structure, which DFT may not use (8 atoms): 10 s on 4 vCPUs (AMD EPYC).", "r²SCAN single point, 15 runs: from 4 s (8 atoms, 256 k-points, light settings) to 31 s (16 atoms, 128 k-points, spin-polarised, light settings) on 4 vCPUs, summing to 3.6 min.", "r²SCAN single point (16 atoms, 128 k-points, spin-polarised, light settings): 18 s on 16 vCPUs (AMD EPYC).", "r²SCAN relaxation (8 atoms, 324 k-points, 5 steps): 19 s on 4 vCPUs (Intel Xeon).", "r²SCAN single point with band energies (8 atoms, 392 k-points, bands at 196 k-points): 24 s on 4 vCPUs (AMD EPYC).", "Together these used 23 vCPU-minutes."]}}